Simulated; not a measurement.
{"formula": "Ag2TeSeS2", "space_group": "Cc", "property": "spin–orbit splittings at the band edges", "method": {"name": "r²SCAN with spin–orbit coupling", "program": "dft", "known_error": "In our tests on 11 semiconductors with no atom heavier than tellurium, r²SCAN's split-off energies were typically 5% under the measured ones (in Carrier and Wei, arXiv:cond-mat/0403409), while its gaps are usually too narrow, and its spin splittings have had only one test against measurement (Sakano et al., arXiv:1205.3005)."}, "notes": ["The bands, and so the gap, were made self-consistent with spin–orbit coupling, with no atom moved.", "Coordinates of k are in the reciprocal axes of the conventional cell.", "The remaining notes are on the crystal's structure and ground state.", "r²SCAN+rVV10 puts Cu's and Ag's filled d levels too high, so such a compound's gap is typically 0.6 to 1.1 eV too narrow, and can close."], "structure": {"cell": {"a": 6.896, "b": 11.611, "c": 7.983, "beta": 118.52}, "sites": [["Ag", "4a", 0, 0.0183, 0], ["Ag", "4a", 0.049, 0.2982, 0.5391], ["Te", "4a", 0.0299, 0.3433, 0.0321], ["Se", "4a", 0.4427, 0.019, 0.1672], ["S", "4a", 0.4239, 0.3709, 0.1944], ["S", "4a", 0.486, 0.3003, 0.7294]], "relaxed_in": "r²SCAN+rVV10", "starting_structure": "a calculated one from the Open Quantum Materials Database"}, "values": {"r²SCAN_gap_without_the_coupling_eV": 1.08, "r²SCAN_gap_with_the_coupling_eV": 1.04, "valence_top_at": "near k = (0, 0.12, 0)", "conduction_bottom_at": "near k = (0.02, 0, 0.02)", "valence_spin_splitting_meV": 29, "valence_spin_splitting_coefficient_α_eV_Å": 0.48, "conduction_spin_splitting_meV": 13, "conduction_spin_splitting_coefficient_α_eV_Å": 0.19}, "ground_state": {"method": "r²SCAN+rVV10", "program": "dft", "energy_above_hull_meV_per_atom": 16, "magnetic_order": "none"}, "notes_on_the_results": {"notes": ["Without the coupling, neither edge is a threefold level that lies clear of the other bands, so no split-off energy is given.", "Spins at the valence edge: the band's two branches lie 29 meV apart. The edge lies 0.068 Å⁻¹ from Γ, where time reversal makes them meet, and 17 meV higher than the band there. Near Γ they part by 2αk, with a linear coefficient α of 0.48 eV Å along [0 1 0], 0.09 roughly along [2 0 1], and next to nothing at right angles to both. The spins keep mostly to one axis, roughly along [1 0 0]. Their component along it makes up 98% of their squared length, with each direction of k weighted by its splitting squared. Rashba's pattern makes up 40% of the spins' squared length, with the same weights.", "Spins at the conduction edge: the band's two branches lie 13 meV apart. The edge lies 0.035 Å⁻¹ from Γ, where time reversal makes them meet, and 3.4 meV lower than the band there. Near Γ they part by 2αk, with a linear coefficient α of 0.19 eV Å roughly along [3 0 2], 0.14 along [0 1 0], and next to nothing at right angles to both. The spins mix Rashba's pattern with Dresselhaus's. Their component along any one axis makes up at most 61% of their squared length, with each direction of k weighted by its splitting squared. Rashba's pattern makes up 48% of the spins' squared length, with the same weights.", "The remaining notes are on the crystal's structure and ground state.", "Another structure of this formula, one from OQMD in space group Cc too but with its atoms arranged differently, lies 12 meV per atom below the crystal."]}, "run_times": {"this_property": ["r²SCAN single point, 2 runs (12 atoms): 15 s (32 k-points) and 42 s (160 k-points) on 4 vCPUs.", "r²SCAN single point with band energies (12 atoms, 32 k-points, bands at 83 k-points): 14 s on 16 vCPUs (AMD EPYC).", "r²SCAN single point with band energies (12 atoms, 32 k-points, bands at 30 k-points): 22 s on 4 vCPUs (Intel Xeon).", "r²SCAN+SOC single point with band energies (12 atoms, 32 k-points, with a search for the band edges over many further k-points): 81 s on 16 vCPUs (AMD EPYC).", "Together these used 31 vCPU-minutes."]}}